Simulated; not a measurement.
{"formula": "C11H11N3O2", "space_group": "P-1", "property": "Bader charges", "method": {"name": "r²SCAN+rVV10, with Bader's analysis of the density", "program": "our DFT code", "known_error": "In our tests on over 100 crystals, our DFT code's and VASP's mean charges of an element differed by 0.01 e in the median, and by about 0.3 e at most, in perchlorates, where our DFT code's match a calculation with all the electrons."}, "notes": ["Sites are numbered by element in the order of the structure's list, and are given only where an element's atoms differ by 0.05 e or more.", "A Bader charge is not an oxidation state: in a salt it's usually smaller, and in an alloy it also counts how the atoms share the space.", "Our own script averages the atoms' charges, and gives any maximum of the density on a bond between two like atoms of a non-metal or metalloid to those atoms."], "caution": "The crystal's structure or ground state is in some doubt; see the notes after the results.", "structure": {"cell": {"a": 6.871, "b": 7.81, "c": 9.827, "alpha": 101.83, "beta": 94.1, "gamma": 102.09}, "sites": [["C", "2i", 0.0099, 0.2838, 0.0656], ["C", "2i", 0.0761, 0.7237, 0.8087], ["C", "2i", 0.0996, 0.8807, 0.7544], ["C", "2i", 0.1311, 0.5741, 0.7341], ["C", "2i", 0.1726, 0.8822, 0.6291], ["C", "2i", 0.2059, 0.5772, 0.6061], ["C", "2i", 0.2286, 0.7318, 0.5456], ["C", "2i", 0.2964, 0.7419, 0.4141], ["C", "2i", 0.3082, 0.89, 0.3557], ["C", "2i", 0.3737, 0.0523, 0.1724], ["C", "2i", 0.4328, 0.7455, 0.1473], ["H", "2i", 0.0614, 1.0005, 0.8125], ["H", "2i", 0.1145, 0.4529, 0.7733], ["H", "2i", 0.1887, 1.0046, 0.5919], ["H", "2i", 0.2673, 1.0118, 0.4076], ["H", "2i", 0.2685, 0.0163, 0.0765], ["H", "2i", 0.3066, 0.6284, 0.1159], ["H", "2i", 0.3332, 0.1578, 0.248], ["H", "2i", 0.3392, 0.6265, 0.3556], ["H", "2i", 0.4456, 0.2892, 0.7942], ["H", "2i", 0.4866, 0.7836, 0.0539], ["H", "2i", 0.4758, 0.8977, 0.8532], ["O", "2i", 0.2268, 0.2851, 0.5992], ["O", "2i", 0.3091, 0.3943, 0.4212], ["N", "2i", 0.0825, 0.2887, 0.963], ["N", "2i", 0.2505, 0.4105, 0.538], ["N", "2i", 0.3709, 0.8965, 0.2315]], "relaxed_in": "r²SCAN+rVV10", "starting_structure": "a measured one from the Crystallography Open Database"}, "values": {"mean_charges_e": {"C": 0.22, "H": 0.08, "O": -0.53, "N": -0.76}, "charges_of_unlike_sites_e": {"C1": 0.9, "C2": 0.1, "C3": -0.04, "C4": 0.01, "C5": -0.02, "C6": 0.27, "C7": 0.01, "C8": 0.01, "C9": 0.51, "C10": 0.33, "C11": 0.31, "H1": 0.1, "H2": 0.16, "H3": 0.11, "H4": 0.11, "H5": 0.03, "H6": 0.06, "H7": 0.1, "H8": 0.11, "H9": 0.09, "H10": 0.04, "H11": 0.04, "N1": -1.3, "N2": 0.31, "N3": -1.28}, "mean_basin_volumes_Å3": {"C": 9.9, "H": 5.8, "O": 15.0, "N": 13.5}}, "ground_state": {"method": "r²SCAN+rVV10", "program": "our DFT code", "energy_above_hull_meV_per_atom": 351, "magnetic_order": "none"}, "notes_on_the_results": {"notes": ["The basins leave out 3% of the cell, where the density is under 0.001 electrons per bohr³.", "The remaining notes are on the crystal's structure and ground state.", "Its volume ends 7% smaller than in the measured structure from which it began. The calculation leaves out thermal and zero-point expansion.", "In our tests on crystals of molecules, so narrow a gap in r²SCAN+rVV10 was typically 25 to 40% narrower than HSE06's, which may itself be too narrow."]}, "run_times": {"this_property": ["Our DFT code, r²SCAN+rVV10 single point with Bader charges (54 atoms, 96 k-points): 42 s on 16 vCPUs (Intel Xeon)."]}}